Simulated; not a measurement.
{"formula": "Cs2InCrF6", "space_group": "Fm-3m", "property": "relaxed structure and formation energy", "method": {"name": "r²SCAN+U (U = 1 eV on Cr)", "program": "dft", "known_error": "On oxides and halides with a U in our tests, it missed measured formation enthalpies by 0.03 eV per atom and volumes by 1% on average. Its competing phases and elements may have used any of our builds. Put on one zero, their energies agreed within 0.13 meV per atom in nine of ten, but about one magnetic run in fifty ended in another state."}, "notes": ["A learned potential took the relaxation's first steps, and DFT finished it. No distortion of lower symmetry was looked for, except any that an order of spins or orbitals brings, so the crystal may be unstable against one.", "The hull is built from a list of measured and predicted phases of these elements, in the same method. Most of those were relaxed by a learned potential and then loosely by DFT, which in a few left the potential's cell as it was.", "The energies of the metals with a U, and of O₂, F₂ and Cl₂, each have a shift that is fitted to measured formation enthalpies.", "In our tests on fluorides of Cr and Co, the method favoured the metal's higher valence by about 0.2 eV per metal atom, which bears on the energy above the hull.", "The formation energy is relative to bcc Cs, tetragonal In, Cr's fitted energy and F₂'s fitted energy.", "Our list of phases has no other structure of this formula, so none was compared.", "Its gap is called direct or indirect in the zone of the magnetic cell, which is twice as large as the crystal's primitive cell and folds its bands.", "In our tests on five chlorides and bromides, the gap in r²SCAN with a U was up to 1.5 eV too narrow. We have tested no fluoride, whose gap may be several eV too narrow.", "r²SCAN+U can choose the wrong magnetic order, or give one to a crystal that really has none."], "values": {"formation_energy_eV_per_atom": -2.86, "energy_above_hull_meV_per_atom": 25, "band_gap_eV": 3.57, "gap_is_direct": true, "least_direct_gap_eV": 3.57, "density_g_per_cm3": 4.79, "volume_Å3_per_atom": 18.94, "magnetic_order": "antiferromagnetic", "kind_of_order_is_decided_in_this_method": true, "net_moment_μB_per_formula_unit": 0.0, "dimensions_of_bonding": 3, "is_polar": false, "nearest_neighbours_Å": {"Cr–F": 1.93, "In–F": 2.63, "Cs–F": 3.24}, "neighbours": {"Cs": "12 F at 3.24 Å [distorted CsF₁₂ cuboctahedron]", "In": "6 F at 2.63 Å [InF₆ octahedron]", "Cr": "6 F at 1.93 Å [CrF₆ octahedron]", "F": "1 Cr at 1.93 Å, 1 In at 2.63 Å (Cr–F–In 180°) and 4 Cs at 3.24 Å"}, "shortest_distances_of_other_pairs_Å": {"Cs–In": 3.95, "Cs–Cr": 3.95}, "lowest_mixture_of_other_formulas": [{"formula": "Cs2CrF5", "space_group": "P4/mmm", "share_of_atoms": 0.64, "formation_energy_eV_per_atom": -3.122, "structure_is_by_analogy": true}, {"formula": "CsIn2F6", "space_group": "Cm", "share_of_atoms": 0.18, "formation_energy_eV_per_atom": -2.844, "structure_is_from": "our own calculations"}, {"formula": "CsCrF4", "space_group": "P-62m", "share_of_atoms": 0.12, "formation_energy_eV_per_atom": -3.119, "structure_is_from": "the Materials Project"}, {"formula": "In", "share_of_atoms": 0.06}], "energy_above_that_mixture_meV_per_atom": 25}, "structure": {"cell": {"a": 9.116}, "sites": [["Cs", "8c", 0.25, 0.25, 0.25], ["In", "4a", 0, 0, 0], ["Cr", "4b", 0.5, 0.5, 0.5], ["F", "24e", 0.2886, 0, 0]], "relaxed_in": "r²SCAN+U (U = 1 eV on Cr)", "before_relaxation": {"source": "a calculated one from the Alexandria database", "space_group": "Fm-3m", "cell": {"a": 9.273}, "sites": [["Cs", "8c", 0.25, 0.25, 0.25], ["In", "4a", 0, 0, 0], ["Cr", "4b", 0.5, 0.5, 0.5], ["F", "24e", 0.2878, 0, 0]]}}, "notes_on_the_results": {"notes": ["The lowest orders that were compared lie within 1 meV per magnetic atom of each other, so in this method the crystal would order only below about 10 K, if at all, unless other pairs of spins couple more strongly.", "Through its 6 F, In shares corners with 6 Cr. Through its 6 F, Cr shares corners with 6 In. That count leaves out Cs.", "Occupations of the d shells' natural orbitals, out of 1 for each spin, with U = 1 eV on Cr: Cr, majority 0.98 × 3, 0.25 × 2 and minority 0.20 × 2, 0.09 × 3."]}, "run_times": {"relaxation_and_ground_state": ["The learned potential PET-OMat, first guess at the structure, which DFT may not use (10 atoms): 9 s on 4 vCPUs (AMD EPYC).", "r²SCAN+U single point, 5 runs (spin-polarised): from 15 s (10 atoms, 4×4×4 k-mesh, light settings) to 26 s (20 atoms, 32 k-points, light settings) on 4 vCPUs (Intel Xeon), summing to 1.7 min.", "r²SCAN+U single point (20 atoms, 108 k-points, spin-polarised): 8 s on 16 vCPUs (Intel Xeon).", "r²SCAN+U relaxation (10 atoms, 4×4×4 k-mesh, spin-polarised, 5 steps): 10 s on 4 vCPUs (Intel Xeon).", "r²SCAN+U single point (10 atoms, 4×4×4 k-mesh, light settings): 5 s on 4 vCPUs (Intel Xeon).", "r²SCAN+U single point with band energies, 2 runs (20 atoms, 108 k-points, spin-polarised): 17 s (bands at 39 k-points) and 25 s (bands at 31 k-points) on 16 vCPUs (Intel Xeon).", "Together these used 22 vCPU-minutes."]}}